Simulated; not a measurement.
{"fragment": "Mo(HN(CH3)2)(NH2)", "formula": "MoC2H9N2", "face": "β-Mo₂N(001)", "about": "Part of a network of reactions for the thermal atomic layer deposition of Mo2N on itself. The slab was cut from the crystal at rev-vdW-DF2's lattice (a = 4.244, c = 7.987 Å), and is 10.3 Å thick, with its lowest 67% of atoms held and Mo and N outermost. In rev-vdW-DF2 it had the lowest surface energy of 12 endings with the film's own formula, of 8 low-index faces that aren't polar, each in its smallest cell. In rev-vdW-DF2's tests of this slab with Cl, CO and an adatom, a finer k-mesh than the energies' moved an energy of adsorption by up to 0.03 eV (1.3%), a wider cell (where the site was the same) by 0.01 eV (0.4%), and more held layers by 0.01 eV (0.6%), where the percentages are of those energies' mean size. In rev-vdW-DF2 3.5% of the bulk crystal's phonon modes are imaginary, down to 125i cm⁻¹, so it may distort, though this slab didn't. By that functional's static energies this ending would take up more N wherever the film is stable, so a lone fragment here binds to a face that would probably be partly covered. Vibrations are taken on a rigid slab, so by the reduced mass the stretch of a bond to one of its N, other than H's, can be a quarter or more too low. The film is taken to be this form of the crystal, though it may grow in another, or be amorphous.", "method": "Plane-wave PAW DFT. rev-vdW-DF2 made the structures and vibrations, from starts that learned potentials proposed, and r²SCAN+rVV10, optB88-vdW and RPBE are single points on those structures. optB88-vdW is close kin to rev-vdW-DF2, so their agreement shows little, and RPBE has no dispersion, so it binds large fragments too weakly. A star marks what is adsorbed. Each fragment is alone in its cell on a clean face, where a film that grows is crowded and rough. Energies are electronic, with no zero-point energy unless they say so. The slab is Mo72N36, with its lowest 72 atoms held, in a cell of 1.08 nm² by 27.5 Å, with a dipole correction. Its k-mesh is 2×2 shifted for structures and 3×3 shifted for energies, which are extrapolated from a Gaussian smearing of 0.2 eV. Each energy had a search for lower electronic states. rev-vdW-DF2's also tested for a magnet, and the other methods have spin only where it found one. Free molecules and solids were relaxed in rev-vdW-DF2 too, in cells and meshes of their own, and each method has one cutoff for them and the slab. Atoms count as bonded within 1.22 times the sum of their covalent radii plus 0.1 Å, and hollows of different stacking aren't told apart. Wavenumbers are with the slab held still, so by the reduced mass the stretch of a bond to one of its atoms is too low, by up to about half where that atom is much the lighter.", "search": "The learned potential PET-MAD relaxed 112 starts, which were made by docking it at random sites. It then tried 96 changes to the lowest. Another learned potential relaxed 144 more starts. DFT relaxed 5 of the proposed structures.", "known_errors": ["Against 9 binding energies of H, O and small molecules on Ru, Rh and Ir, derived from measurements, the mean absolute error was 0.33 eV (29% of the mean size) in rev-vdW-DF2, 0.49 (43%) in r²SCAN+rVV10, 0.33 (29%) in optB88-vdW and 0.29 (25%) in RPBE. In rev-vdW-DF2, all of them were too strong. RPBE's error is mostly that of NH₃ and two alkanes, which it binds too weakly or not at all. In rev-vdW-DF2, 7 differences between them of over 0.2 eV (0.61 on average) were 25% off, and 100% had the right sign. So rev-vdW-DF2 missed our pass mark (0.2 eV and 25%, with differences under 50% off and 85% right in sign). Trends between faces are barely tested. No measured case had a halogen, a precursor or a large ligand, or was on Mo or a compound.", "In all 26 whole reactions that were checked against tabulated enthalpies (of metal halides, carbonyls and RuO₄), all four methods put the way from the gaseous precursor to the film too far uphill, by a mean 1.6 to 1.9 eV a molecule (47% to 57% of the mean size). Their spread doesn't show this error, and how it's shared among the steps is unknown.", "A random 75 early fragments were searched again, about three times as hard and from another seed. In rev-vdW-DF2 that found a state over 0.1 eV lower (3% of a mean formation energy) in 6 of them, by at most 0.8 eV. The larger ones among them had had about 50 to 65 starts on PET-MAD, where later ones have 112."], "first_starts_that_became_something_else_on_PET-MAD": {"MoH(CH3NHCH2)(NH2)*": 1}, "formation_energy_eV": {"reaction": "Mo(solid) + 2 CH4(g) + 2 NH3(g) → Mo(HN(CH3)2)(NH2)* + 2.5 H2(g)", "rev-vdW-DF2": 0.83, "r²SCAN+rVV10": 1.01, "optB88-vdW": 0.63, "RPBE": 2.41, "range": "1.78 eV, 146% of their mean size (0.38 eV without RPBE)", "signs": "agree"}, "in_rev-vdW-DF2": {"bonded": "Mo to 4 Mo; N to 1 Mo", "bonds_to_the_slab_Å": {"Mo1–Mo(s)": [2.27, 2.68, 3.0, 3.27], "N12–Mo(s)": [2.16]}, "own_bonds_Å": {"Mo1–N6": 2.24, "C2–N6": 1.48, "N6–C8": 1.48, "Mo1–N12": 2.09}, "bader_charge_e": 0.07, "bader_charges_e": {"Mo1": 0.56, "C2": 0.29, "N6": -1.03, "C8": 0.28, "N12": -1.2}, "work_function_eV": {"clean": 4.15, "with_it": 2.99}, "d_band_centre_of_the_bonded_atoms_when_clean_eV": -0.3, "largest_move_of_a_slab_atom_Å": 0.21, "wavenumbers_cm-1": "58 62 69 105 108 162 178 202 214 232 251 362 400 437 498 604 698 723 872 964 998 1039 1102 1183 1218 1379 1397 1410 1430 1441 1446 1450 1471 2909 2912 2985 2992 3017 3026 3180 3302 3393", "poses_and_their_eV_above_it_on_the_structures_mesh": [["Mo to 4 Mo; N to 1 Mo", 0.0], ["Mo to 5 Mo and 1 N; N to 1 Mo", 0.06], ["Mo to 4 Mo; N to 1 Mo", 0.11], ["Mo to 5 Mo; N to 1 Mo", 0.13]], "structure_Å": "Mo1 0.00 0.00 1.61; C2 -1.82 1.69 3.63; H3 -2.77 1.80 4.19; H4 -0.98 1.69 4.35; H5 -1.70 2.53 2.94; N6 -1.81 0.43 2.86; H7 -2.53 0.50 2.12; C8 -2.13 -0.74 3.71; H9 -1.33 -0.89 4.45; H10 -3.08 -0.58 4.25; H11 -2.22 -1.63 3.08; N12 1.81 -1.00 1.93; H13 2.58 -0.51 2.41; H14 1.68 -1.92 2.37; Mo(s) 2.04 1.73 -0.27; Mo(s) -0.83 -1.16 -0.15; Mo(s) -0.76 1.79 -0.24; Mo(s) 2.10 -1.15 -0.21"}, "run_times": ["a search for a fragment's poses with the learned potential PET-MAD (122 atoms): 834 s on 16 vCPUs (Intel Xeon).", "relaxations with a learned potential, and not DFT (122 atoms): 38 s on one shared H100.", "rev-vdW-DF2 relaxation of a slab, 6 runs (108 to 122 atoms): 56 to 1,200 s each on 16 vCPUs (AMD EPYC, Intel Xeon).", "rev-vdW-DF2 single point on a slab, with a search for lower electronic states, 4 runs (108 to 122 atoms): 31 to 1,487 s each on 16 vCPUs (AMD EPYC, Intel Xeon).", "r²SCAN+rVV10 single point on a slab, with a search for lower electronic states, 2 runs (108 to 122 atoms): 227 to 523 s each on 16 vCPUs (AMD EPYC, Intel Xeon).", "optB88-vdW single point on a slab, with a search for lower electronic states, 2 runs (108 to 122 atoms): 95 to 232 s each on 16 vCPUs (Intel Xeon).", "RPBE single point on a slab, with a search for lower electronic states, 2 runs (108 to 122 atoms): 122 to 134 s each on 16 vCPUs (Intel Xeon).", "rev-vdW-DF2 force constants of an adsorbate by finite differences in the DFT code, 3 runs (122 atoms): 662 to 2,022 s each on 16 vCPUs (AMD EPYC, Intel Xeon)."]}